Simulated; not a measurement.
{"series": "Rh(MeCp)(chd)* → Rh(MeCp)* + chd* (MeCp is methylcyclopentadienyl, C6H7) (chd is 1,3-cyclohexadiene, C6H8) on Rh(111)", "what_changes": "the layer that covers the face", "about": "These values are gathered from the members' own records, and the series may have further members that aren't given here. A pair of members is compared in the methods that have both. The methods disagree on it if two put it in opposite orders, each by more than any stated margin, and it's otherwise too close to tell if one is within that margin. Signs are counted likewise. A percentage is null where the mean size is within the margin. Agreement between methods doesn't show that they're right.", "quantities": [{"quantity": "the top above the free molecule, in eV", "methods_and_checks": ["Plane-wave PAW DFT. rev-vdW-DF2 made the structures and vibrations, from starts that learned potentials proposed, and r²SCAN+rVV10, optB88-vdW and RPBE are single points on those structures. optB88-vdW is close kin to rev-vdW-DF2, so their agreement shows little. RPBE has no dispersion, so it binds large fragments too weakly, to the slab and to each other. A star marks what is adsorbed. Energies are electronic, with no zero-point energy unless they say so. PET-MAD ran with D3 dispersion. A covered cell keeps its whole layer, and no barrier to getting through that is counted. Against 15 barriers of small molecules on Ru, Rh, Ir and NiAl, derived from measurements (three are those of functionals that match molecular beams, one of them RPBE), the mean absolute error was 0.41 eV (46% of the mean size) in rev-vdW-DF2, 0.50 (55%) in r²SCAN+rVV10, 0.35 (39%) in optB88-vdW and 0.16 (18%) in RPBE. On average rev-vdW-DF2 put the 7 from the gas 0.56 eV (77%) too low, the 5 splittings on the surface 0.29 eV (31%) too low and the 3 recombinations 0.28 eV (22%) too high. In rev-vdW-DF2, 29 differences between them of over 0.2 eV (0.87 on average) were 58% off, and 86% had the right sign. So rev-vdW-DF2 missed our pass mark (0.2 eV and 25%, with differences under 50% off and 85% right in sign). RPBE met it. Trends between faces are barely tested. No measured case had a halogen, a precursor or a large ligand, or was on Mo or a silicide. That check is of clean faces. Among spectators only two values were checked, water's binding among O on Ru and CO's barrier to burning among O on Rh (with 0.44 of a layer, against the measured 0.5), and the mean absolute error was 0.18 eV (20% of the mean size) in rev-vdW-DF2, 0.33 (37%) in r²SCAN+rVV10, 0.18 (21%) in optB88-vdW and 0.27 (30%) in RPBE. These are too few for a pass."], "members": [{"member": "none", "note": "The saddle's mode hardly changes the reacting Rh–C distance, so it's mainly another motion, such as a turn, a slide or an approach to the slab.", "rev-vdW-DF2": -0.39, "r²SCAN+rVV10": -0.67, "optB88-vdW": -0.43, "RPBE": 1.65}, {"member": "(MeCp)*, 2 in the cell, or 1.3 a nm² (MeCp is methylcyclopentadienyl, C6H7)", "note": "The saddle's mode hardly changes the reacting Rh–C distance, so it's mainly another motion, such as a turn, a slide or an approach to the slab. Its own record lists doubts.", "rev-vdW-DF2": 0.35, "r²SCAN+rVV10": 0.06, "optB88-vdW": 0.25, "RPBE": 2.51}, {"member": "NH*, 9 in the cell, or 5.7 a nm²", "note": "The reactants are still whole on both sides of this saddle, so it only changes how they're bound. Its own record lists doubts.", "rev-vdW-DF2": 0.6, "r²SCAN+rVV10": 0.48, "optB88-vdW": 0.34, "RPBE": 1.88}, {"member": "CO*, 12 in the cell, or 7.6 a nm²", "note": "Its own record lists doubts.", "rev-vdW-DF2": -0.84, "r²SCAN+rVV10": -1.36, "optB88-vdW": -0.98, "RPBE": 2.38}, {"member": "O*, 12 in the cell, or 7.6 a nm²", "note": "The reactants are still whole on both sides of this saddle, so it only changes how they're bound. Its own record lists doubts. ", "rev-vdW-DF2": -0.43, "r²SCAN+rVV10": -0.66, "optB88-vdW": -0.77, "RPBE": 1.44}, {"member": "H*, 16 in the cell, or 10.2 a nm²", "note": "The saddle's mode hardly changes the reacting Rh–C distance, so it's mainly another motion, such as a turn, a slide or an approach to the slab. Its own record lists doubts.", "rev-vdW-DF2": 0.18, "r²SCAN+rVV10": -0.07, "optB88-vdW": 0.05, "RPBE": 2.07}], "agreement": {"margin": 0.05, "all methods but RPBE": {"on_each_member's_sign": {"agree": 5, "disagree": 1}, "on_each_pair's_order": {"agree": 14, "disagree": 0, "too_close_to_tell": 1}}, "all methods": {"on_each_member's_sign": {"agree": 2, "disagree": 4}, "on_each_pair's_order": {"agree": 8, "disagree": 6, "too_close_to_tell": 1}}, "r²SCAN+rVV10 against rev-vdW-DF2": {"on_each_member's_sign": {"agree": 5, "disagree": 1}, "on_each_pair's_order": {"agree": 14, "disagree": 0, "too_close_to_tell": 1}, "mean_difference": -0.282, "mean_absolute_difference_as_percent_of_the_mean_size": 60.6, "mean_absolute_difference_in_changes_between_members_as_percent_of_their_mean_size": 21.9}, "optB88-vdW against rev-vdW-DF2": {"on_each_member's_sign": {"agree": 5, "disagree": 0, "too_close_to_tell": 1}, "on_each_pair's_order": {"agree": 14, "disagree": 0, "too_close_to_tell": 1}, "mean_difference": -0.168, "mean_absolute_difference_as_percent_of_the_mean_size": 36.2, "mean_absolute_difference_in_changes_between_members_as_percent_of_their_mean_size": 19.7}, "RPBE against rev-vdW-DF2": {"on_each_member's_sign": {"agree": 3, "disagree": 3}, "on_each_pair's_order": {"agree": 8, "disagree": 6, "too_close_to_tell": 1}, "mean_difference": 2.08, "mean_absolute_difference_as_percent_of_the_mean_size": 446.6, "mean_absolute_difference_in_changes_between_members_as_percent_of_their_mean_size": 106.0}}}]}